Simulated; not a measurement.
{"formula": "(H3O)Br·2H2O", "space_group": "P1", "property": "effective masses", "method": {"name": "r²SCAN+rVV10 without spin–orbit coupling or phonons, as the bare bands' conductivity masses, averaged over each edge's carriers at 300 K", "program": "The DFT code and BoltzTraP2 26.3.1"}, "notes": ["A carrier's mass is the harmonic mean over directions.", "The distance to the next band is the least at one k-point, among the states within 0.1 eV of the edge.", "Values are capped at 50 mₑ. A heavier mass is only rough, and the interpolation's noise can make it far too light.", "The remaining notes are on the crystal's structure and ground state.", "In a crystal of molecules, the gap in r²SCAN+rVV10 was typically 35 to 45% narrower than by G₀W₀ in our tests."], "caution": "Some of these results are doubtful; see the notes after them.", "structure": {"cell": {"a": 6.56, "b": 6.328, "c": 5.912, "alpha": 73.97, "beta": 89.39, "gamma": 73.37}, "sites": [["O", "1a", 0, 0, 0], ["O", "1a", -0.0438, 0.9881, 0.56], ["O", "1a", 0.3734, 0.7309, 0.0796], ["O", "1a", 0.3386, -0.037, 0.4797], ["O", "1a", 0.5844, 0.9997, 0.0839], ["O", "1a", 0.7234, 0.696, 0.6014], ["H", "1a", 0.2175, 0.8355, 0.0603], ["H", "1a", 0.1961, 0.9362, 0.5283], ["H", "1a", 0.3929, 0.6045, 0.2282], ["H", "1a", 0.3471, 0.1126, 0.5056], ["H", "1a", 0.4749, 0.8329, 0.0862], ["H", "1a", 0.522, 0.1413, 0.9568], ["H", "1a", 0.4755, 0.8361, 0.5456], ["H", "1a", 0.7707, 0.5959, 0.4991], ["H", "1a", 0.738, 0.9588, 0.0666], ["H", "1a", 0.7611, 0.599, 0.7655], ["H", "1a", 0.8749, 0.8778, 0.5619], ["H", "1a", 0.8898, 0.1314, 0.4354], ["H", "1a", 0.9842, 0.1506, 0.0268], ["H", "1a", 0.973, 0.0243, 0.8291], ["Br", "1a", 0.3695, 0.3947, 0.5991], ["Br", "1a", 0.894, 0.4607, 0.1561]], "relaxed_in": "r²SCAN+rVV10", "starting_structure": "a calculated one from the Alexandria database"}, "values": {"electron_mass_mₑ": 0.43, "electron_masses_by_direction_mₑ": {"at 5° from the normal to the ab plane": 0.41, "at 6° from b": 0.44, "at 5° from the normal to the bc plane": 0.45}, "electron_density_of_states_mass_mₑ": 0.43, "effective_density_of_conduction_states_at_300_K_per_cm3": 7e+18, "conduction_bottom_at": "Γ", "distance_to_the_next_conduction_band_eV": 2.27, "hole_mass_mₑ": 5.2, "hole_masses_by_direction_mₑ": {"at 7° from a": 2.5, "at 8° from c": 5.7, "at 2° from the normal to the ac plane": "over 50"}, "hole_density_of_states_mass_mₑ": 7.2, "effective_density_of_valence_states_at_300_K_per_cm3": 4.9e+20, "valence_top_at": "Γ", "distance_to_the_next_valence_band_eV": 0.16}, "ground_state": {"method": "r²SCAN+rVV10", "program": "dft", "energy_above_hull_meV_per_atom": 21, "magnetic_order": "none"}, "notes_on_the_results": {"notes": ["Holes, whose edge lies at Γ: 2.53 mₑ at 7° from a, 5.66 at 8° from c and 120 at 2° from the normal to the ac plane, with a harmonic mean of 5.17. Their density-of-states mass, with all bands and valleys, is 7.23 mₑ. At the edge's own wavevector, the next band lies 0.48 eV lower. Among the states within 0.1 eV of the edge, that vertical distance falls to about 0.16 eV.", "The remaining notes are on the crystal's structure and ground state.", "The crystal's relaxation moved far from the starting structure.", "The crystal lies 21 meV per atom above another structure of this formula, one from the Materials Project in space group Cc, made of separate Br, H₂O and H₅O₂ groups."], "on_the_method": {"known_error": "We have no test on crystals of molecules or on bands as narrow as its holes', whose masses depend strongly on the functional, and whose real carriers often hop as small polarons."}}, "run_times": {"this_property": ["r²SCAN+rVV10 single point with band energies, 5 runs (22 atoms, 48 k-points): from 14 s (bands at 261 k-points) to 23 s (bands at 122 k-points) on 16 vCPUs (Intel Xeon), summing to 91 s.", "BoltzTraP2, band interpolation and Boltzmann transport (22 atoms, 3 bands, 652 irreducible k-points): 10 s on 4 vCPUs (AMD EPYC).", "Together these used 25 vCPU-minutes."]}}